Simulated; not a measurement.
{"reaction": "SbMe2(OH) → SbMe2 + OH", "what": "Loss of OH from hydroxodimethylantimony as a radical, in the gas", "ligands": {"Me": "methyl", "OH": "hydroxo"}, "about": "Each species is calculated as one uncharged molecule in vacuum, in its lowest form found, whatever its form in a real solid, liquid or vapour. Molecules are chosen to fill series, and some have never been made.", "series": ["Loss of OH from MMe2(OH) as a radical, in the gas", "Loss of X from SbMe2X as a radical, in the gas", "Loss of OH from Sb(OH)Z2 as a radical, in the gas"], "method": {"program": "The DFT code, in Gaussian basis sets, with all electrons and scalar relativity (X2C).", "structures": "Shapes, conformers and spins were searched with the learned potential OrbMol-v2. The lowest few of each spin were then relaxed in PBE0-D3(BJ), which also gave the harmonic vibrations. That used x2c-TZVPPall on C and H, and the energies' basis on other atoms.", "energies": "Single points on those structures, each with a search for lower electronic states, in x2c-TZVPPall (quadruple zeta from K on) with added diffuse functions, and with no counterpoise correction. Open shells are unrestricted, and so is a singlet where that lowers it. Each species has the spin that is lowest in ωB97M-V, which is the main method. ωB97M(2) is a double hybrid.", "CCSD(T)": "On restricted Hartree–Fock orbitals, in x2c-TZVPPall, plus MP2's change on going to x2c-QZVPPall with added diffuse functions. Hf to Hg instead have cc-pwCVTZ-PP and cc-pwCVQZ-PP, with core potentials. The valence is correlated, with any shells just under it, and the rest is frozen. It isn't extrapolated to a complete basis.", "thermal_terms": "An ideal gas at 1 bar, of rigid rotors with PBE0-D3(BJ)'s unscaled harmonic vibrations. The entropy of modes under about 100 cm⁻¹ is damped by Grimme's formula. Only one conformer counts, so entropies and free energies of floppy molecules are rough. All the methods share these terms, and the spin–orbit shift.", "charges_and_bond_orders": "Intrinsic charges and spin populations come from the DFT code's own form of intrinsic atomic orbitals, and bond orders are Wiberg–Mayer indices in similar orbitals.", "spin_orbit_coupling": "Its shift is that of self-consistent two-component PBE0, in a triple-zeta basis with spin–orbit core potentials on heavy atoms. A light degenerate radical has its first-order lowering instead, and a free F, Cl or Br atom has its hydride's shift plus that lowering (an atom's from the DFT code's built-in PBE atom)."}, "check_against_measurements": "This reaction counts as unchecked, as the check had too few cases like it. On 36 measured main-group bond enthalpies (nearly all to H, halogens or alkyls, and none of them to Ga or In), ωB97M-V is off by a mean of 10 kJ/mol (3.1%), and passes the marks that were set beforehand.", "check_of_the_search": "Of 139 random reactions that were searched again, with 2.5 times the effort and other random starts, 0 of 263 species and 2 of 32 saddles came out over 4 kJ/mol lower. The largest fall in a barrier was 41 kJ/mol (13%). The reaction enthalpies moved by a mean of 0.1 kJ/mol (0.04%). That leaves out 1 whose repeat hadn't ended.", "products_less_reactants": {"enthalpy_at_298_K_kJ_per_mol": {"ωB97M-V": 345.7, "PBE0-D3(BJ)": 336.1, "r²SCAN-D4": 338.4, "ωB97M(2)": 353.2, "CCSD(T)": 345.8}, "agreement": "The 5 values agree on its sign. They span 17 kJ/mol, or 5% of ωB97M-V's.", "its_parts_kJ_per_mol": {"ωB97M-V electronic energy": 357.3, "spin–orbit shift": -1.8, "PBE0-D3(BJ) zero-point energy": -14.1, "heating to 298 K": 4.2}, "PBE0-D3(BJ)_entropy_at_298_K_J_per_mol_K": 147, "ωB97M-V_Gibbs_energy_at_1_bar_kJ_per_mol": {"298 K": 302, "500 K": 272, "700 K": 243}, "D3(BJ)_dispersion's_part_of_PBE0's_value_kJ_per_mol": 4.5}, "the_broken_bond_in_PBE0-D3(BJ)": {"ligand": "OH", "distances_Å": {"Sb–O": 1.982}, "bond_order": 0.76, "relaxed_force_constant_N_per_m": 301, "ligand's_intrinsic_charge_e": -0.49, "ligand's_Bader_charge_e": -0.64, "electronic_energy_to_part_the_unrelaxed_fragments_kJ_per_mol": 348, "their_relaxation_afterwards_kJ_per_mol": {"the rest": -1, "the ligand": 0}}, "ceilings_on_the_rate": {"method": "A rough ceiling, as no path was searched: the equilibrium constant, times the rate at which the two products would rejoin if every collision of hard spheres 5 Å across did so, and at most kT/h. A barrier to rejoining, a change of spin or the need to line up makes the real rate lower, perhaps by powers of ten. It's the forward rate alone, in the high-pressure limit, so a small molecule at a reactor's pressure can be far slower, and a surface far faster. The rates aren't checked against measurements, and an error of 10 kJ/mol changes one 8-fold at 300 °C. The methods share their entropies, whose error can be tenfold too, and isn't in the spread.", "200 °C": {"log10_of_the_rate_per_s": {"ωB97M-V": -20.5, "PBE0-D3(BJ)": -19.4, "r²SCAN-D4": -19.7, "ωB97M(2)": -21.3, "CCSD(T)": -20.5}, "spread_across_methods_in_powers_of_ten": 1.9, "in_ωB97M-V": {"set_by": "the products' parting", "ΔH_kJ_per_mol": 345, "log10_of_the_prefactor_of_exp(−ΔH/RT)_per_s": 17.6}}, "300 °C": {"log10_of_the_rate_per_s": {"ωB97M-V": -13.9, "PBE0-D3(BJ)": -13.0, "r²SCAN-D4": -13.2, "ωB97M(2)": -14.6, "CCSD(T)": -13.9}, "spread_across_methods_in_powers_of_ten": 1.6, "in_ωB97M-V": {"set_by": "the products' parting", "ΔH_kJ_per_mol": 345, "log10_of_the_prefactor_of_exp(−ΔH/RT)_per_s": 17.5}}, "400 °C": {"log10_of_the_rate_per_s": {"ωB97M-V": -9.2, "PBE0-D3(BJ)": -8.5, "r²SCAN-D4": -8.7, "ωB97M(2)": -9.8, "CCSD(T)": -9.2}, "spread_across_methods_in_powers_of_ten": 1.3, "in_ωB97M-V": {"set_by": "the products' parting", "ΔH_kJ_per_mol": 344, "log10_of_the_prefactor_of_exp(−ΔH/RT)_per_s": 17.4}}}, "species": [{"species": "SbMe2(OH)", "name": "hydroxodimethylantimony", "formula": "C2H7OSb", "spin": "singlet", "starts_relaxed": {"by the learned potential": 24, "by DFT, until clearly higher": 2}, "in_PBE0-D3(BJ)": {"bonds_to_the_centre": [{"ligand": "Me", "count": 2, "distances_Å": {"Sb–C": 2.143}, "bond_order": 0.94, "relaxed_force_constant_N_per_m": 211, "ligand's_intrinsic_charge_e": -0.25}, {"ligand": "OH", "count": 1, "distances_Å": {"Sb–O": 1.982}, "bond_order": 0.76, "relaxed_force_constant_N_per_m": 301, "ligand's_intrinsic_charge_e": -0.49}], "angles_degrees": {"C–Sb–C": [94], "C–Sb–O": [93, 94]}, "centre's_charge_e": {"intrinsic": 0.99, "Bader": 1.34}, "dipole_moment_D": 1.26, "highest_filled_level_eV": -6.73, "orbital_gap_eV": 6.02, "zero_point_energy_kJ_per_mol": 224.3, "entropy_at_298_K_J_per_mol_K": 359, "strongest_harmonic_infrared_bands_[cm⁻¹,km/mol]": [[130, 37], [533, 51], [597, 84], [914, 96], [3918, 82]], "atoms_Å": "Sb 0.000 0.000 0.000; C 1.109 -1.823 -0.191; H 2.152 -1.612 -0.425; H 0.664 -2.405 -0.998; H 1.059 -2.388 0.741; C -1.879 -1.006 0.219; H -1.884 -1.591 1.139; H -2.693 -0.283 0.250; H -2.010 -1.668 -0.638; O -0.209 0.221 -1.958; H 0.001 1.116 -2.227"}}, {"species": "SbMe2", "name": "dimethylantimony", "formula": "C2H6Sb", "spin": "doublet", "⟨S²⟩_in_ωB97M-V": 0.754, "starts_relaxed": {"by the learned potential": 16, "by DFT, until clearly higher": 1}, "in_PBE0-D3(BJ)": {"bonds_to_the_centre": [{"ligand": "Me", "count": 2, "distances_Å": {"Sb–C": 2.16}, "bond_order": 0.97, "relaxed_force_constant_N_per_m": 205, "ligand's_intrinsic_charge_e": -0.23}], "angles_degrees": {"C–Sb–C": [93]}, "centre's_charge_e": {"intrinsic": 0.46, "Bader": 0.7}, "centre's_intrinsic_spin_population": 1.01, "dipole_moment_D": 0.82, "highest_filled_level_eV": -5.53, "orbital_gap_eV": 3.17, "zero_point_energy_kJ_per_mol": 187.7, "entropy_at_298_K_J_per_mol_K": 322, "strongest_harmonic_infrared_bands_[cm⁻¹,km/mol]": [[522, 40], [838, 24], [1455, 16], [3054, 23], [3163, 12]], "atoms_Å": "Sb 0.000 0.000 0.000; C 1.793 -0.312 -1.163; H 2.605 0.291 -0.754; H 2.077 -1.364 -1.120; H 1.621 -0.027 -2.200; C 0.912 -0.697 1.830; H 0.193 -0.646 2.646; H 1.244 -1.728 1.705; H 1.774 -0.073 2.070"}}, {"species": "OH", "name": "hydroxyl radical", "formula": "HO", "smiles": "[OH]", "spin": "doublet", "⟨S²⟩_in_ωB97M-V": 0.753}], "run_times": ["search over shapes, conformers and spins, with the learned potential OrbMol-v2, 3 runs (2 to 11 atoms): 14 to 49 s each on 4 vCPUs (AMD EPYC, Intel Xeon).", "PBE0-D3(BJ) relaxations and vibrations, in the DFT code, 3 runs (2 to 11 atoms): 5 to 135 s each on 4 vCPUs (AMD EPYC).", "single points in four functionals, with PBE0's charges and bond orders, in the DFT code, 3 runs (2 to 11 atoms): 8 to 88 s each on 4 vCPUs (AMD EPYC).", "PBE0 single points without and with spin–orbit coupling, in the DFT code, 3 runs (2 to 11 atoms): 4 to 20 s each on 4 vCPUs (AMD EPYC).", "CCSD(T) in a triple-zeta basis, and MP2 in a quadruple-zeta one, in the DFT code (11 atoms): 22 s on 16 vCPUs (AMD EPYC).", "CCSD(T) in a triple-zeta basis, and MP2 in a quadruple-zeta one, in the DFT code (9 atoms): 71 s on 8 vCPUs (Intel Xeon).", "CCSD(T) in a triple-zeta basis, and MP2 in a quadruple-zeta one, in the DFT code (2 atoms): 3 s on 4 vCPUs (AMD EPYC).", "PBE0-D3(BJ) single points of the two unrelaxed fragments, in the DFT code (9 atoms): 7 s on 4 vCPUs (AMD EPYC)."]}